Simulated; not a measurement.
{"formula": "CdZn3S4", "space_group": "P-43m", "property": "point defect", "of": {"defect": "interstitial Zn"}, "method": {"name": "r²SCAN supercell at one k-point, searched from several starting structures in PBEsol, corrected for its size, and set against HSE06's band edges", "program": "VASP 6.6.1, with our DFT code for the band edges and the permittivity, and pydefect 0.10.1 for the correction", "known_error": "This sort of defect wasn't checked systematically, but donors' levels deeper than 0.1 eV were 0.4 eV from measured ones on average, and anion vacancies' 0.6 eV; formation energies were 0.5 eV off for Schottky and Frenkel pairs, nearly all in halides, and a like calculation of neutral oxygen vacancies was 0.8 eV off."}, "notes": ["Charges from +2 to 0 were calculated, in a supercell of 48 atoms whose images lie 9.5 Å apart. There, at one mean-value k-point, away from Γ, VASP relaxed seven defect structures with PBEsol, and then, with r²SCAN, the best at each charge that the defect held. A relaxation stops, often at its first step in the second functional, once it is predicted to gain under 4 meV more in the first or 8 meV in the second, and that gain is counted. One that runs out of steps may have up to 50 meV left. The size correction (after Kumagai and Oba) uses a static permittivity of 8.8.", "Only its likeliest places were calculated, so a lower one may have been missed. Only the nearest neighbours are listed, so longer bonds may be left out. HSE06 often makes so wide a gap too narrow, by a few tenths of an eV or, in the widest, by over 2 eV, so levels may lie further from one edge or both than is given, and one just inside the true gap may be missed. The edges' error also passes into the formation energies of charged states, and of those with a shallow or localised carrier.", "The remaining notes are on the crystal's structure and ground state.", "The gap in r²SCAN is typically 20 to 30% too narrow, by our tests."], "caution": "Some of these results are doubtful; see the notes after them.", "structure": {"cell": {"a": 5.511}, "sites": [["Cd", "1a", 0, 0, 0], ["Zn", "3c", 0, 0.5, 0.5], ["S", "4e", 0.2625, 0.2625, 0.2625]], "relaxed_in": "r²SCAN", "starting_structure": "a calculated one from the Materials Project"}, "values": {"host_band_gap_eV": 2.94, "stable_charges": [2, 0], "further_charges_may_be_stable": true, "transition_levels": [{"charges": "+2/0", "above_valence_band_eV": 2.62, "below_conduction_band_eV": 0.32}], "formation_energy_with_fermi_level_at_valence_band_top_eV": {"+2": -1.31, "0": 3.93}, "formation_energy_with_fermi_level_in_mid_gap_eV": 1.63, "growth_for_these_energies": {"favours_the_defect": "most", "chemical_potentials_from_elements_at_0_K_eV": {"Zn": -0.34}, "in_equilibrium_with": ["the phases into which the crystal would decompose, in its place", "elemental Cd", "solid CdS from the Materials Project", "solid ZnS from the Materials Project"]}, "opposite_growth": {"chemical_potentials_from_elements_at_0_K_eV": {"Zn": -1.96}, "in_equilibrium_with": ["the phases into which the crystal would decompose, in its place", "elemental S", "solid ZnS from the Materials Project"], "adds_to_formation_energy_eV": 1.62}}, "ground_state": {"method": "r²SCAN", "program": "our DFT code", "energy_above_hull_meV_per_atom": 18, "magnetic_order": "none"}, "notes_on_the_results": {"notes": ["Aligned by the mean electrostatic potential, HSE06's valence-band top lies 0.44 eV below r²SCAN's, and its conduction-band bottom 0.20 eV above r²SCAN's, whose gap is 2.30 eV with the supercell's settings. Unless it is said below, a deep level stays put while those edges move, so its depth changes by that edge's shift.", "The level (+2/0) is where those two charges cross, but the charge +1 may be stable between them, since the search for a trapped electron found only one that has at most a quarter of its orbital on any one atom, and whose depth this method can't give. Such a carrier can still be a small polaron that one atom shares with its neighbours. By r²SCAN or r²SCAN+rVV10, with the self-interaction taken out, most that we examined had over two thirds of their orbital on seven atoms. The charge of 0 may not be stable at all, since the state at a charge of +1 may lie lower.", "At a charge of +2, it has 4 S at 2.30 Å. At a charge of 0, it has 4 S at 2.65 Å, 4 Zn at 2.73 to 2.78 Å and 2 Cd at 2.77 Å.", "These energies put the crystal 18 meV per atom above its competing phases of other formulas, which is within the functional's error, so it is taken as level with them, which narrows the chemical potentials' range or fixes them. From its element at 0 K, whatever else that would form, it costs 0.34 eV less.", "No run was made at a negative charge, since the search stops where PBEsol shows no level of the defect's own for more electrons, so such a state isn't ruled out.", "These further numbers aren't settled. A state at a charge of +1 isn't counted, since a carrier might trap itself more deeply. If it is counted, then by r²SCAN's own states, at +2, +1 and 0, the metastable (+2/+1) lies 0.19 eV below the conduction-band bottom. At a charge of +1 the search for a trapped electron found one that is bound by 0.62 eV, but only 23% of it lies on its leading atom. The distortion that traps the electron costs 1.70 eV, so that its light would peak at 0.61 eV.", "With the Fermi level less than 0.65 eV above the valence-band top its energy is below zero, so it would form until it had pushed the Fermi level back."]}, "run_times": {"this_property": ["Our DFT code, r²SCAN single point (8 atoms, 54 k-points): 9 s on 4 vCPUs (Intel Xeon).", "Our DFT code, HSE06 single point with band energies (8 atoms, 54 k-points, bands at 1 k-point): 18 s on 16 vCPUs (AMD EPYC).", "Our DFT code, r²SCAN single point with band energies (8 atoms, 108 k-points, bands at 4 k-points): 9 s on 4 vCPUs (AMD EPYC).", "Our DFT code, r²SCAN DFPT Γ-point phonons, permittivity and Born charges with their ground state (8 atoms, 5×5×5 k-mesh, further k-points of its own for the field's response): 16 s on 16 vCPUs (AMD EPYC).", "pydefect, finite-size charge corrections, 10 runs: 2 to 3 s each on 4 vCPUs (AMD EPYC), summing to 25 s.", "Its runs, timed or not, include those on the perfect crystal, and any on an element, but not those behind its hull of competing phases."]}}